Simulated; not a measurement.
{"formula": "GeS", "space_group": "P4/nmm", "property": "infrared spectrum", "method": {"name": "r²SCAN+rVV10, from the harmonic vibrations at Γ and the Born charges, with the response to a field in r²SCAN", "program": "dft", "known_error": "In our tests of r²SCAN on 200 measured infrared and Raman lines of 41 crystals, half of the frequencies were within 1.6% and nine in ten within 7%, soft ones worst, but no intensity was compared with a measurement."}, "notes": ["By symmetry, the optical modes are 2A1g + 2Eg, seen in Raman spectra alone; and A2u + Eu, seen in infrared spectra alone.", "Only a few kinds of bond are examined in naming a mode's motion, so it may also stretch others.", "The lines are at their harmonic, transverse frequencies, and a negative one is imaginary. Stability away from Γ wasn't calculated. Intensities are areas, averaged over directions and for a mole of the formula as it's written. A relative one has the largest as 100, and is null where symmetry forbids the line. Brackets give the direction of the field that is absorbed. Only the main shares of the kinetic energy are given."], "caution": "Some of these results are doubtful; see the notes after them.", "structure": {"origin_choice": 2, "cell": {"a": 3.836, "c": 5.617}, "sites": [["Ge", "2c", 0.25, 0.25, 0.2139], ["S", "2c", 0.25, 0.25, 0.7858]], "relaxed_in": "r²SCAN+rVV10", "starting_structure": "a guess, made by putting other elements into another crystal's structure, and relaxing or resizing it with learned potentials"}, "values": {"infrared_active_lines": 2, "strongest_line_cm-1": null, "as_calculated_for_the_unstable_structure": {"strongest_line_cm-1": null, "its_intensity_km_per_mol": null, "total_intensity_km_per_mol": 3510, "highest_polar_longitudinal_frequency_cm-1": 309, "lines": [{"frequency_cm-1": -140, "symmetry": "Eu (⊥ c)", "relative_intensity": 100, "raman_active": false, "kinetic_energy": "S 69%, Ge 31%", "motion": "stretches Ge–S"}, {"frequency_cm-1": -34, "symmetry": "Eg", "relative_intensity": null, "raman_active": true, "kinetic_energy": "Ge 95%"}, {"frequency_cm-1": 119, "symmetry": "A1g", "relative_intensity": null, "raman_active": true, "kinetic_energy": "Ge 80%, S 20%"}, {"frequency_cm-1": 153, "symmetry": "Eg", "relative_intensity": null, "raman_active": true, "kinetic_energy": "S 95%"}, {"frequency_cm-1": 214, "symmetry": "A1g", "relative_intensity": null, "raman_active": true, "kinetic_energy": "S 80%, Ge 20%"}, {"frequency_cm-1": 260, "symmetry": "A2u (∥ c)", "relative_intensity": 8, "raman_active": false, "kinetic_energy": "S 69%, Ge 31%"}]}}, "ground_state": {"method": "r²SCAN+rVV10", "program": "dft", "energy_above_hull_meV_per_atom": 110, "magnetic_order": "none"}, "notes_on_the_results": {"notes": ["The mode at 140i cm⁻¹ would give the strongest line if its frequency were real. No line or strength counts as a value, since the structure is unstable.", "The Born charges, as means over directions and each element's atoms, are 4.88 for Ge and −4.88 for S. A line's dipole needn't follow from the mean Born charges, since their principal values run from 2.48 to 6.08 for Ge and from −6.08 to −2.48 for S.", "An imaginary frequency means that in r²SCAN+rVV10 the crystal would distort along that vibration. Moving the atoms along the vibration at 140i cm⁻¹ would lower the space group to Aem2 or Pmn2_1, or further, depending on how its components are combined.", "The remaining notes are on the crystal's structure and ground state.", "Another structure of this formula, a measured one (COD 2107064) in space group Pnma, lies 90 meV per atom below the crystal.", "At its size, the gap in r²SCAN+rVV10 is typically 20 to 40% too narrow, by our tests, and can be under half the real one."]}, "run_times": {"this_property": ["r²SCAN+rVV10 finite-difference Γ-point phonons with their ground state (4 atoms, 256 k-points): 9 s on 16 vCPUs (AMD EPYC).", "r²SCAN DFPT permittivity and Born charges with their ground state (4 atoms, 256 k-points, 1,372-point k-mesh for the density and further k-points of its own for the field's response): 2.5 min on 4 vCPUs (AMD EPYC).", "Together these used 13 vCPU-minutes."]}}